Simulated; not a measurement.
{"material": "amorphous Sb₂₉Ge₂₀Te₄₄Se₇", "nominal_atomic_percent": {"Ge": 20.0, "Sb": 29.0, "Se": 7.0, "Te": 44.0}, "how_its_cells_were_made": "A learned potential (a NEP) cooled 6 melts of about 100 atoms (starting temperature 1200 K) at 0.7 to 2.1 K/ps, under 0.3 GPa, and another, PET-MAD, annealed them. VASP, in r²SCAN+rVV10 without spin, then relaxed each glass's atoms and volume at 0 K. The melts were cooled under a load, which was chosen to bring six trial glasses near their measured densities. So fast a quench leaves more disorder than a real glass has, and the composition may really crystallise or unmix.", "cell": "Number 4 of 6. One cell's values scatter about the glass's.", "atoms_in_the_cell": {"Ge": 20, "Sb": 30, "Se": 7, "Te": 45}, "structure": {"method": "A learned potential's quench, last relaxed in r²SCAN+rVV10 by our DFT code.", "cubic_cell_side_angstrom": 14.94, "positions_angstrom": {"Ge": [[0.08, 1.81, 2.89], [4.77, 13.03, 4.8], [11.9, 14.54, 11.96], [14.42, 2.59, 13.99], [8.25, 11.18, 5.12], [2.32, 2.95, 6.46], [9.65, 9.04, 1.78], [12.59, 5.68, 2.71], [3.46, 1.55, 4.81], [3.57, 1.65, 14.69], [10.95, 2.05, 0.55], [0.52, 9.98, 8.14], [13.73, 2.29, 6.46], [13.25, 4.21, 10.43], [13.62, 7.98, 2.87], [3.71, 8.6, 0.29], [3.72, 14.15, 11.68], [10.6, 3.48, 9.23], [10.05, 4.8, 13.15], [2.06, 8.51, 4.79]], "Sb": [[1.83, 12.09, 11.41], [7.53, 14.08, 7.82], [2.14, 6.27, 9.26], [12.42, 11.05, 10.16], [13.9, 6.74, 13.5], [9.65, 12.65, 9.24], [1.92, 14.68, 3.67], [13.46, 0.29, 9.87], [5.54, 10.84, 1.55], [3.71, 9.97, 10.69], [13.44, 12.92, 8.11], [11.59, 14.82, 3.37], [11.95, 8.74, 8.45], [1.01, 13.87, 0.2], [7.0, 0.94, 1.45], [9.91, 4.55, 5.06], [6.6, 2.09, 12.14], [7.74, 10.38, 9.47], [13.48, 9.92, 6.29], [6.99, 8.86, 13.31], [6.45, 3.22, 5.61], [10.81, 10.94, 13.12], [2.75, 2.49, 10.05], [3.94, 4.32, 8.06], [14.73, 10.17, 14.89], [11.85, 12.29, 2.01], [8.22, 6.12, 8.18], [2.7, 5.33, 2.96], [7.09, 6.08, 1.81], [5.83, 6.58, 11.84]], "Se": [[3.77, 6.73, 4.87], [12.96, 0.6, 1.16], [10.35, 6.46, 3.34], [0.99, 1.34, 7.59], [5.36, 0.63, 5.91], [3.35, 14.47, 1.47], [4.34, 0.43, 9.7]], "Te": [[14.29, 7.32, 5.38], [5.66, 14.58, 13.47], [7.0, 12.8, 3.16], [2.95, 8.05, 12.64], [8.86, 6.85, 14.66], [2.66, 8.6, 7.52], [10.8, 10.49, 3.95], [12.64, 4.76, 0.19], [1.7, 0.66, 12.88], [11.42, 2.05, 12.75], [9.43, 13.51, 11.97], [5.83, 11.88, 7.16], [11.51, 1.22, 8.04], [4.64, 6.08, 0.35], [7.28, 6.2, 5.5], [8.15, 4.91, 11.24], [3.47, 10.8, 3.42], [8.34, 2.24, 3.65], [9.36, 9.06, 7.35], [5.81, 7.62, 9.19], [11.26, 5.44, 7.42], [13.49, 12.85, 13.24], [0.99, 7.85, 1.28], [2.51, 11.67, 14.19], [14.8, 9.48, 10.68], [9.18, 8.91, 11.53], [14.6, 5.38, 8.38], [0.41, 4.38, 12.16], [1.31, 12.48, 8.1], [7.02, 8.76, 2.92], [0.69, 4.08, 4.77], [9.44, 14.73, 0.65], [4.58, 3.2, 3.04], [11.85, 6.35, 11.55], [14.61, 11.63, 2.41], [7.44, 3.18, 14.65], [12.26, 3.3, 3.8], [8.8, 11.13, 0.19], [4.18, 3.53, 12.33], [5.88, 11.25, 11.91], [13.81, 14.81, 5.17], [9.54, 13.39, 5.92], [1.45, 3.17, 0.85], [8.02, 2.97, 8.12], [12.11, 8.81, 14.84]]}}, "density": {"method": "The volume that VASP's r²SCAN+rVV10 gave after the learned potential's quench.", "known_error": "It was about 4% under the measured density in 32 chalcogenide glasses and films.", "g_per_cm3": 5.68}, "thermal_conductivity": {"method": "Calculated by the harmonic theory of Allen and Feldman, in r²SCAN+rVV10 without spin, by our plane-wave PAW DFT code. That relaxed the cell's atoms again at its volume, to 0.003 eV/Å, and found its force constants by perturbation theory, at 300 eV and Γ. They were interpolated to 4×4×4 wavevectors. The long-ranged forces of the Born charges are left out in this cell, where the filled and empty levels at that k-point, which may be a defect's, lie within 0.5 eV, and the levels there are smeared by 0.05 eV. A mode's diffusivity sums its couplings to the others by the heat flux, and we gave that sum's delta function a Gaussian's standard deviation of 0.28 meV, which is four spacings of the lower half of the modes. The modes have Bose–Einstein statistics, and the structure is frozen at every temperature. Anharmonicity, the long free paths of sound waves, any electrons' heat and a film's interfaces are left out.", "known_error": "It usually reads low, and it failed its check on changes. For about 35 chalcogenide glasses and films at room temperature, it gave a median of about 0.75 of the measured value, and 0.6 to 1.15 for eight in ten. Most bulk selenides read about 0.7, as did Ge₂Sb₂Te₅, the best-measured film, while one laboratory's films and two Te-rich glasses mostly read high. It followed the changes among bulk Ge–Ga–Se glasses, but among like tellurides it did worse than assuming none. Other temperatures are unchecked, and many such glasses soften or crystallise below 600 K.", "at_300_k_w_per_m_k": 0.167, "along_x_y_and_z_at_300_k_w_per_m_k": [0.163, 0.173, 0.164], "by_temperature_w_per_m_k": {"100 K": 0.155, "150 K": 0.162, "200 K": 0.165, "250 K": 0.166, "300 K": 0.167, "400 K": 0.167, "500 K": 0.168, "600 K": 0.168}}, "notes_on_the_results": {"remarks": ["3 of the 6 melts showed Bragg peaks at first, and ended amorphous only when cooled again, faster."]}, "run_times": ["r²SCAN+rVV10 relaxation, perturbation theory and Allen–Feldman sums in our DFT code (102 atoms): 3,516 s on 16 vCPUs (AMD EPYC)."]}